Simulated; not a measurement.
{"material": "amorphous SiO₂/largely crystalline HfO₂ with an oxide layer of 75% Ge and 25% Ca", "family": "dipole layers between amorphous silica and largely crystalline hafnia", "design": {"dopant": "Ge", "codopant": "Ca", "share": 25}, "added_cations_1e14_per_cm2": {"Ca": 1.81, "Ge": 5.44}, "method": "Learned potentials made this structure. NEP89 quenched the two films, and PET-MAD relaxed them, and then, with every mass set to 25 u, melted the middle of the stack at 5000 K, held it at 3200 K for 4.5 ps, cooled it to 1400 K in 9 ps and then to 100 K, and relaxed it. r²SCAN at 500 eV (PAW, Γ point, dipole correction) then relaxed it for up to 12 steps, towards 0.12 eV/Å. Atoms tagged 0 stayed where the potentials put them, and those tagged 2 moved as one body. The undoped stacks' and crystalline oxides' values were calculated beforehand in the DFT code, with the same PAW files. A threshold shift is the vacuum step of a blank, which is the same stack with a layer of HfO₂, less this stack's.", "check_against_measurements": "This method missed its check: for six elements, differences between mean shifts were 0.32 V off, where 0.25 was allowed and predicting no change gives 0.44. That supports a large change's direction, and not its size. The other quantities are unchecked. No measured shift was compared for Ca. No measured shift was compared for Ge.", "limits": "There is no silicon channel, gate metal or fixed charge, and the layer was put at the interface by hand. The potentials have no explicit long-range electrostatics. PET-MAD's energies favour large dipoles more than r²SCAN's do, so it probably exaggerates differences between layers. The slab's free faces can set its gap. The melt's height is fixed by an assumed volume for each oxide, which the added thickness mostly repeats.", "note": "This is one small glass. Its step scatters from glass to glass by 0.6 to 1.2 V, depending on the layer, so only the mean of many is a prediction. A state's shares are as the DFT code divides it among the atoms, and another division would give other shares.", "zero_of_the_shifts": "The blank only adds HfO₂ to HfO₂, which should shift nothing, yet its vacuum step lies 0.26 ± 0.05 V from that of the stack with no layer, for an unknown cause. So the zero of these shifts is unsure by about that much, and those from the blank were mostly more negative than the measured ones. This layer's mean shift is negative from the blank and positive from the stack with no layer, so the calculation doesn't show which way it moves a threshold.", "threshold_shift_of_all_cells_V": {"mean": -0.26, "standard_error": 0.087, "cells": 128, "mean_from_the_stack_with_no_layer": 0.005}, "r2SCAN": {"vacuum_step_hafnia_less_silica_eV": -0.523, "slab_gap_eV": 3.845, "highest_filled_state_shares": {"O": 0.94, "Si": 0.0, "Hf": 0.01, "Ge": 0.03, "Ca": 0.02}, "lowest_empty_state_shares": {"O": 0.49, "Si": 0.01, "Hf": 0.4, "Ge": 0.1, "Ca": 0.01}, "threshold_shift_V": -0.453, "largest_force_left_eV_per_angstrom": 0.108, "dopants": {"Ca": {"effective_coordination_number": 4.72, "oxygen_bond_angstrom": 2.312, "share_of_its_oxygens_on_Si": 0.25, "share_of_its_oxygens_on_Hf": 0.38}, "Ge": {"effective_coordination_number": 4.1, "oxygen_bond_angstrom": 1.776, "share_of_its_oxygens_on_Si": 0.2, "share_of_its_oxygens_on_Hf": 0.45}}, "Si_O_Si_bridges": 46, "oxygens_on_one_Si": 4, "O_O_bonds": 0}, "structure_from_the_learned_potentials": {"cell_angstrom": [10.5, 10.5, 29.0], "elements": "O O O O O O Si O Si Si Si O O O O O Si Si Si O O O O O O Si Si Si O O O Si O O O O Si O O O O Si O O O O Si Si O O Si Si O O Si O O O O O Si Si Si Si O O O Si O O O Si O O Hf O O Hf O Hf O O O Hf O Hf O O O O Hf O Hf Hf Hf Hf O O O O O O Hf O O O Hf O Hf O O O O Hf O O Hf Hf O O O Hf O O Hf O Hf O O O Hf Hf O O O Hf Hf O O O O Hf O O Ge O O O Ge Ge Ge O Ge O Ca O Ge O O O O O O O Ca O", "tags": "1011100110110100010100100110001000010111100100001000111100111110010101012111221222212211122121112112112221111211222212122112211221112212211122211111111111111111111111", "positions_angstrom": [[7.674, 2.59, 9.769], [5.072, 6.774, 6.418], [5.978, 5.681, 9.551], [8.079, 4.401, 11.654], [1.306, 8.267, 11.876], [7.881, 7.636, 6.081], [1.552, 8.604, 6.424], [6.188, 8.012, 10.863], [4.362, 5.642, 9.61], [4.148, 9.952, 6.256], [8.576, 0.17, 11.641], [3.879, 7.13, 10.15], [2.979, 3.093, 6.325], [4.454, 0.915, 12.971], [3.766, 5.393, 8.148], [9.77, 1.144, 8.513], [4.413, 2.364, 6.557], [4.701, 7.777, 11.412], [8.202, 1.289, 8.917], [3.954, 4.611, 10.805], [1.189, 4.68, 7.907], [5.832, 3.13, 6.249], [2.074, 0.261, 12.039], [2.469, 7.542, 7.288], [9.342, 5.638, 5.36], [0.963, 6.78, 11.398], [3.661, 0.173, 11.764], [9.357, 4.074, 5.807], [6.7, 7.83, 8.273], [0.802, 9.751, 7.287], [1.056, 6.67, 9.781], [0.252, 5.694, 8.768], [4.373, 0.968, 5.709], [9.897, 6.681, 7.768], [2.63, 5.498, 5.825], [8.265, 6.707, 10.178], [3.447, 0.871, 8.71], [8.711, 1.763, 11.993], [0.81, 9.845, 9.84], [6.308, 2.522, 12.171], [10.031, 6.234, 11.927], [7.42, 2.819, 6.529], [1.883, 1.278, 8.527], [3.486, 4.451, 13.537], [0.444, 3.66, 5.719], [4.423, 2.023, 8.145], [1.805, 4.212, 6.45], [0.62, 0.262, 8.526], [5.657, 4.573, 16.298], [3.784, 10.035, 7.849], [9.432, 7.019, 6.228], [6.34, 7.835, 6.695], [4.086, 9.122, 11.995], [9.852, 4.747, 9.736], [6.805, 7.079, 9.682], [2.052, 5.847, 12.08], [8.34, 2.939, 5.121], [7.462, 1.465, 7.462], [4.61, 6.581, 12.548], [3.92, 0.657, 10.258], [5.754, 1.798, 13.509], [9.016, 5.483, 10.918], [3.555, 5.332, 12.214], [3.541, 6.37, 6.873], [8.438, 3.956, 7.205], [8.059, 0.078, 10.061], [2.795, 9.296, 5.551], [7.686, 2.857, 11.378], [5.598, 9.187, 6.131], [7.638, 9.809, 12.62], [0.24, 7.899, 5.684], [0.944, 9.766, 11.441], [7.676, 3.091, 21.861], [9.938, 3.112, 19.038], [2.157, 6.681, 19.841], [3.841, 1.387, 16.287], [7.675, 10.092, 21.862], [3.837, 1.337, 22.358], [2.096, 9.602, 15.469], [1.172, 6.586, 23.454], [7.719, 1.339, 23.818], [10.204, 6.588, 22.06], [10.203, 3.088, 22.062], [7.855, 3.099, 19.699], [2.466, 4.837, 23.83], [1.172, 3.086, 23.454], [6.624, 0.813, 14.483], [3.09, 10.02, 18.181], [6.304, 4.753, 19.829], [7.719, 4.839, 23.817], [6.426, 3.086, 23.448], [5.643, 10.113, 18.212], [9.089, 4.838, 22.346], [1.279, 2.845, 19.839], [4.731, 5.031, 18.628], [7.169, 10.363, 19.729], [0.026, 1.337, 23.874], [8.781, 5.002, 20.246], [8.934, 6.964, 18.41], [5.28, 1.336, 23.879], [4.558, 3.165, 17.903], [6.31, 1.758, 19.292], [1.172, 10.086, 23.454], [0.025, 4.838, 23.876], [2.426, 6.59, 21.872], [3.592, 4.962, 20.25], [9.899, 5.102, 18.368], [8.561, 1.307, 20.313], [4.38, 1.228, 18.512], [10.202, 10.086, 22.063], [0.858, 7.554, 17.038], [3.596, 1.154, 20.284], [4.95, 10.087, 22.066], [6.426, 6.586, 23.447], [2.466, 1.34, 23.831], [5.279, 8.336, 23.879], [4.695, 8.348, 18.497], [9.089, 1.337, 22.346], [0.784, 1.1, 20.425], [2.424, 3.091, 21.871], [7.677, 6.591, 21.861], [7.33, 6.545, 19.66], [0.089, 4.638, 16.609], [2.467, 8.339, 23.828], [3.838, 8.336, 22.357], [0.422, 1.87, 15.69], [9.628, 8.758, 17.283], [5.279, 4.837, 23.879], [7.718, 8.338, 23.816], [7.988, 4.24, 17.806], [1.828, 10.037, 19.812], [1.687, 0.76, 16.71], [0.025, 8.336, 23.876], [4.95, 3.087, 22.066], [5.905, 6.697, 18.16], [6.426, 10.086, 23.448], [9.09, 8.337, 22.346], [3.592, 8.352, 20.211], [8.775, 9.395, 15.531], [6.463, 8.364, 19.99], [4.95, 6.586, 22.065], [3.837, 4.836, 22.358], [2.424, 10.093, 21.872], [2.136, 2.053, 18.244], [7.481, 9.704, 14.392], [0.481, 10.169, 17.833], [2.911, 4.09, 16.078], [8.455, 9.634, 18.543], [10.228, 3.437, 15.398], [4.415, 3.152, 16.064], [2.283, 7.933, 16.11], [5.24, 2.906, 14.522], [7.502, 4.602, 16.129], [2.426, 6.638, 14.873], [4.407, 10.012, 15.096], [1.032, 5.059, 19.528], [2.196, 4.897, 14.697], [0.935, 8.266, 19.927], [3.355, 6.58, 18.259], [7.644, 6.178, 15.534], [0.715, 4.181, 14.105], [6.128, 8.681, 14.626], [4.053, 8.138, 16.423], [10.029, 10.13, 12.032], [5.497, 6.664, 15.127], [8.469, 3.411, 15.177]]}, "structure_after_r2SCAN": {"cell_angstrom": [10.5, 10.5, 29.0], "elements": "O O O O O O Si O Si Si Si O O O O O Si Si Si O O O O O O Si Si Si O O O Si O O O O Si O O O O Si O O O O Si Si O O Si Si O O Si O O O O O Si Si Si Si O O O Si O O O Si O O Hf O O Hf O Hf O O O Hf O Hf O O O O Hf O Hf Hf Hf Hf O O O O O O Hf O O O Hf O Hf O O O O Hf O O Hf Hf O O O Hf O O Hf O Hf O O O Hf Hf O O O Hf Hf O O O O Hf O O Ge O O O Ge Ge Ge O Ge O Ca O Ge O O O O O O O Ca O", "tags": "1011100110110100010100100110001000010111100100001000111100111110010101012111221222212211122121112112112221111211222212122112211221112212211122211111111111111111111111", "positions_angstrom": [[7.65, 2.577, 9.776], [5.072, 6.774, 6.418], [5.942, 5.657, 9.547], [8.054, 4.381, 11.643], [1.247, 8.283, 11.87], [7.881, 7.636, 6.081], [1.552, 8.604, 6.424], [6.112, 7.958, 10.875], [4.331, 5.609, 9.623], [4.148, 9.952, 6.256], [8.459, 0.138, 11.637], [3.828, 7.094, 10.12], [2.979, 3.093, 6.325], [4.355, 0.898, 12.915], [3.766, 5.393, 8.148], [9.77, 1.144, 8.513], [4.413, 2.364, 6.557], [4.61, 7.745, 11.403], [8.202, 1.289, 8.917], [3.912, 4.574, 10.812], [1.189, 4.68, 7.907], [5.832, 3.13, 6.249], [1.978, 0.286, 12.011], [2.469, 7.542, 7.288], [9.342, 5.638, 5.36], [0.876, 6.82, 11.359], [3.564, 0.153, 11.733], [9.357, 4.074, 5.807], [6.7, 7.83, 8.273], [0.802, 9.751, 7.287], [0.999, 6.735, 9.743], [0.252, 5.694, 8.768], [4.373, 0.968, 5.709], [9.897, 6.681, 7.768], [2.63, 5.498, 5.825], [8.221, 6.68, 10.143], [3.447, 0.871, 8.71], [8.6, 1.724, 12.01], [0.759, 9.846, 9.837], [6.204, 2.571, 12.167], [9.95, 6.286, 11.895], [7.42, 2.819, 6.529], [1.883, 1.278, 8.527], [3.162, 4.451, 13.524], [0.444, 3.66, 5.719], [4.423, 2.023, 8.145], [1.805, 4.212, 6.45], [0.62, 0.262, 8.526], [5.024, 4.697, 16.065], [3.784, 10.035, 7.849], [9.432, 7.019, 6.228], [6.34, 7.835, 6.695], [3.959, 9.097, 11.91], [9.852, 4.752, 9.737], [6.758, 7.06, 9.683], [1.932, 5.803, 11.944], [8.34, 2.939, 5.121], [7.462, 1.465, 7.462], [4.449, 6.556, 12.543], [3.886, 0.657, 10.247], [5.603, 1.829, 13.486], [8.974, 5.472, 10.904], [3.416, 5.292, 12.195], [3.541, 6.37, 6.873], [8.438, 3.956, 7.205], [8.013, 0.068, 10.031], [2.795, 9.296, 5.551], [7.61, 2.846, 11.394], [5.598, 9.187, 6.131], [7.467, 9.789, 12.561], [0.24, 7.899, 5.684], [0.85, 9.774, 11.443], [6.83, 3.161, 21.625], [9.199, 3.151, 18.844], [1.39, 6.75, 19.579], [3.185, 1.517, 16.056], [6.83, 10.162, 21.626], [2.992, 1.407, 22.122], [1.58, 9.713, 15.205], [0.326, 6.656, 23.217], [6.874, 1.409, 23.582], [9.358, 6.658, 21.823], [9.358, 3.158, 21.825], [7.085, 3.149, 19.467], [1.621, 4.907, 23.593], [0.327, 3.156, 23.218], [6.509, 0.884, 14.438], [2.42, 10.107, 17.933], [5.553, 4.839, 19.564], [6.874, 4.909, 23.58], [5.581, 3.156, 23.212], [4.953, 10.194, 17.92], [8.244, 4.908, 22.11], [0.551, 2.882, 19.611], [3.988, 5.121, 18.377], [6.436, 10.408, 19.494], [-0.82, 1.407, 23.638], [7.993, 5.047, 20.006], [8.232, 6.958, 18.202], [4.434, 1.406, 23.643], [3.964, 3.237, 17.688], [5.552, 1.802, 19.108], [0.327, 10.156, 23.218], [-0.82, 4.908, 23.639], [1.58, 6.66, 21.636], [2.825, 5.03, 19.989], [9.154, 5.085, 18.136], [7.794, 1.368, 20.081], [3.664, 1.324, 18.308], [9.356, 10.156, 21.827], [0.3, 7.643, 16.736], [2.801, 1.243, 20.046], [4.105, 10.157, 21.83], [5.581, 6.656, 23.211], [1.621, 1.41, 23.594], [4.434, 8.406, 23.643], [3.973, 8.439, 18.314], [8.244, 1.407, 22.11], [0.024, 1.144, 20.149], [1.579, 3.161, 21.635], [6.831, 6.661, 21.625], [6.588, 6.612, 19.42], [-0.56, 4.668, 16.397], [1.622, 8.409, 23.592], [2.993, 8.406, 22.12], [-0.181, 1.944, 15.354], [9.102, 8.743, 17.267], [4.434, 4.907, 23.643], [6.873, 8.408, 23.58], [7.283, 4.19, 17.53], [1.082, 10.102, 19.528], [1.052, 0.85, 16.429], [-0.82, 8.406, 23.64], [4.105, 3.157, 21.83], [5.191, 6.779, 17.91], [5.581, 10.156, 23.212], [8.244, 8.407, 22.11], [2.754, 8.451, 19.982], [8.343, 9.321, 15.488], [5.643, 8.433, 19.758], [4.105, 6.656, 21.828], [2.992, 4.906, 22.122], [1.579, 10.163, 21.636], [1.452, 2.142, 17.995], [7.13, 9.702, 14.309], [-0.142, 10.3, 17.606], [2.34, 4.194, 15.928], [7.825, 9.616, 18.476], [9.659, 3.535, 15.114], [3.855, 3.246, 15.859], [1.715, 8.04, 15.82], [4.931, 2.848, 14.495], [6.876, 4.624, 15.852], [1.93, 6.727, 14.606], [3.991, 10.139, 15.107], [0.279, 5.124, 19.287], [1.713, 4.983, 14.499], [0.119, 8.327, 19.485], [2.643, 6.694, 18.036], [7.108, 6.211, 15.318], [0.242, 4.277, 13.876], [5.672, 8.814, 14.454], [3.468, 8.226, 16.222], [9.91, 10.08, 12.011], [5.001, 6.829, 15.079], [7.901, 3.501, 14.854]]}, "run_times": ["melt and quench of 2 cells with the learned potential PET-MAD, 64 runs (166 atoms): 2,285 to 4,811 s each on 4 vCPUs (AMD EPYC, Intel Xeon).", "r²SCAN relaxation, 128 runs (166 atoms): 95 to 694 s each on 16 vCPUs (AMD EPYC, Intel Xeon).", "HSE06 single point, 4 runs (166 atoms): 393 to 558 s each on 16 vCPUs (AMD EPYC)."]}